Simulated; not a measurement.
{"formula": "Rb3MnBr7", "space_group": "P4/mbm", "property": "magnetic ordering temperature, exchange couplings and magnons", "method": {"name": "r²SCAN+U+rVV10 (U = 1.7 eV on Mn) fit to collinear orders' energies, with a classical Monte Carlo", "program": "The DFT code and UppASD 6.0.2", "known_error": "On oxides and fluorides with a U it was mostly too low, and came within a quarter of the measured ordering temperature for 7 of 9 in our first test but only 1 of 11 in a second, where it gave 0.1 to 2 times the measured one, and it was far too high for a ferromagnetic iodide."}, "notes": ["The couplings are from the energies of collinear orders, with the relaxed crystal held. 9 runs were made, in cells of up to 44 atoms. The k-meshes have 12 to 24 points.", "The Curie–Weiss temperature is much rougher than an ordering temperature, and can have the wrong sign where couplings compete.", "A coupling's neighbours are the number of such pairs that an atom of its first site has, on average.", "With the same couplings, quantum spins S would have mean-field and Curie–Weiss temperatures (S + 1)/S times as large as these classical ones.", "With a U the couplings and magnons may still be too strong. Classical spins order too low, which can hide that in the temperature.", "The remaining notes are on the crystal's structure and ground state.", "In our tests on five chlorides and bromides, the gap in r²SCAN with a U was up to 1.5 eV too narrow.", "r²SCAN+U+rVV10 can choose the wrong magnetic order, or give one to a crystal that really has none."], "caution": "Some of these results are doubtful; see the notes after them.", "structure": {"cell": {"a": 10.108, "c": 7.186}, "sites": [["Rb", "2a", 0, 0, 0], ["Rb", "4h", 0.1735, 0.6735, 0.5], ["Mn", "2d", 0, 0.5, 0], ["Br", "2b", 0, 0, 0.5], ["Br", "4g", 0.1725, 0.6725, 0], ["Br", "8k", 0.3795, 0.8795, 0.2465]], "relaxed_in": "r²SCAN+U+rVV10 (U = 1.7 eV on Mn)", "starting_structure": "a calculated one from the Alexandria database"}, "values": {"curie_temperature_K": 36, "mean_field_temperature_K": 85, "curie_weiss_temperature_K": 85, "model_keeps_the_order": true, "magnon_bandwidth_meV": 29, "mean_spins_with_what_they_induce_μB": {"Mn": 3.0}, "chief_couplings": [{"pair": "Mn–Mn", "distance_Å": 7.15, "neighbours": 4, "J_meV": 5.5}]}, "ground_state": {"method": "r²SCAN+U+rVV10", "program": "dft", "energy_above_hull_meV_per_atom": 76, "magnetic_order": "ferromagnetic"}, "notes_on_the_results": {"notes": ["They are fitted to E = −Σ J e·e over pairs of unit vectors, so a positive J favours parallel spins. There are 2 couplings, out to 7.2 Å, which take in those of longer bonds. Of the couplings, 1 is too small to tell from none, and taken as none. The fit misses the energies by 1.3 meV per spin, where those energies span 24 meV per spin. So large a misfit could hide weak couplings that matter, so the results are rough.", "All of one atom's couplings add up to: Mn +22.0 meV.", "In the model this order is stable against every small turn, so no spiral, canting or other order lies lower.", "In one direction its order has next to no stiffness, since its layers or chains are hardly coupled or since couplings cancel, and a lone layer or chain of such spins never quite orders. So the Monte Carlo's figure is only an estimate: the temperature at which the order spreads across the finite sample that was simulated, or across one of its layers. Whether and where the real crystal orders would depend on its anisotropy and on quantum fluctuations, which are left out.", "The magnons are from linear spin-wave theory without anisotropy, and some spins twist almost freely, at least in one direction, so no stiffness is given for the long waves."]}, "run_times": {"this_property": ["r²SCAN+U+rVV10 single point, 9 runs (spin-polarised): from 7 s (22 atoms, 24 k-points) to 32 s (44 atoms, 12 k-points) on 16 vCPUs, summing to 2.3 min.", "UppASD, classical Heisenberg Monte Carlo temperature scan with the model's ground state and spin waves (2 spins and 4 couplings per cell, supercells of some thousands of spins): 31 s on 16 vCPUs (AMD EPYC).", "Together these used 45 vCPU-minutes."]}}